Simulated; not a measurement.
{"formula": "Be2TeS", "space_group": "I-42d", "property": "effective masses", "method": {"name": "r²SCAN without spin–orbit coupling or phonons, as the bare bands' conductivity masses, averaged over each edge's carriers at 300 K", "program": "The DFT code and BoltzTraP2 26.3.1", "known_error": "In our tests against HSE06 with spin–orbit coupling, r²SCAN's mean masses were 8% off for the electrons of 12 semiconductors and 13% off for the holes of nine, which were mostly too light."}, "notes": ["A carrier's mass is the harmonic mean over directions.", "The distance to the next band is the least at one k-point, among the states within 0.1 eV of the edge.", "Spin–orbit coupling on its heavy atoms can change the masses markedly.", "The remaining notes are on the crystal's structure and ground state.", "The gap in r²SCAN is typically 20 to 30% too narrow, by our tests.", "With spin–orbit coupling a gap in r²SCAN is usually too narrow, so it needn't be nearer the real one than the gap without."], "values": {"electron_mass_mₑ": 0.37, "electron_masses_by_direction_mₑ": {"in the ab plane": 0.31, "along c": 0.55}, "electron_density_of_states_mass_mₑ": 0.55, "effective_density_of_conduction_states_at_300_K_per_cm3": 1e+19, "conduction_bottom_at": "Γ", "distance_to_the_next_conduction_band_eV": 0.0, "hole_mass_mₑ": 0.83, "hole_masses_by_direction_mₑ": {"in the ab plane": 0.99, "along c": 0.63}, "hole_density_of_states_mass_mₑ": 0.85, "effective_density_of_valence_states_at_300_K_per_cm3": 2e+19, "valence_top_at": "Γ", "distance_to_the_next_valence_band_eV": 0.11}, "structure": {"cell": {"a": 5.266, "c": 10.492}, "sites": [["Be", "8d", 0.2965, 0.25, 0.125], ["Te", "4a", 0, 0, 0], ["S", "4b", 0, 0, 0.5]], "relaxed_in": "r²SCAN", "starting_structure": "a calculated one from the Alexandria database"}, "ground_state": {"method": "r²SCAN", "program": "dft", "energy_above_hull_meV_per_atom": 72, "magnetic_order": "none"}, "run_times": {"this_property": ["r²SCAN single point with band energies, 3 runs (8 atoms, 75 k-points): from 7 s (bands at 48 k-points) to 19 s (bands at 194 k-points) on 4 vCPUs (AMD EPYC), summing to 43 s.", "r²SCAN single point with band energies, 3 runs (8 atoms, 75 k-points): from 8 s (bands at 320 k-points) to 10 s (bands at 256 k-points) on 16 vCPUs (AMD EPYC), summing to 26 s.", "BoltzTraP2, band interpolation and Boltzmann transport (8 atoms, 5 bands, 598 irreducible k-points): 22 s on 4 vCPUs (Intel Xeon).", "Together these used 11 vCPU-minutes."]}}